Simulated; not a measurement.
{"formula": "Ba2CaIrO6", "space_group": "Fm-3m", "property": "surface energy and band edges", "of": {"face": "(1 1 0)", "termination": "2 O, with Ba2CaIrO2 at 1.36 Å beneath it as cut"}, "method": {"name": "r²SCAN on a slab, with HSE06 for the band edges that are marked so", "program": "dft"}, "notes": ["The cut breaks 24.2 Ba–O (2.96 Å) and 8.1 Ca–O (2.26 Å) bonds per nm², for the two new faces together.", "The slab is bare and stoichiometric. A learned potential (PET-OMat) chose its cut and starting positions, from which r²SCAN relaxed it, with its middle held.", "The values leave out spin–orbit coupling.", "The remaining notes are on the crystal's structure and ground state.", "The magnetic orders were compared without spin–orbit coupling, which is strong on Ir, and can change which is lowest.", "r²SCAN can choose the wrong magnetic order, or give one to a crystal that really has none."], "caution": "Some of these results are doubtful; see the notes after them.", "structure": {"cell": {"a": 8.37}, "sites": [["Ba", "8c", 0.25, 0.25, 0.25], ["Ca", "4a", 0, 0, 0], ["Ir", "4b", 0.5, 0.5, 0.5], ["O", "24e", 0.2698, 0, 0]], "relaxed_in": "r²SCAN", "starting_structure": "a measured one from the Crystallography Open Database", "slab": {"atoms": 60, "thickness_A": 17.8, "surface_cell": {"a": 5.92, "b": 8.37, "gamma": 90.0}}}, "values": {"surface_energy_J_per_m2": null, "ionisation_energy_eV": null, "electron_affinity_eV": null}, "ground_state": {"method": "r²SCAN", "program": "dft", "energy_above_hull_meV_per_atom": 0, "magnetic_order": "antiferromagnetic"}, "notes_on_the_results": {"notes": ["The slab, or the cell that it's set against, may not have kept the crystal's state of spins and orbitals, since the slab has under a quarter of that cell's gap. So its figures are unreliable, and none is given as a value.", "The remaining notes are on the crystal's structure and ground state.", "Without a U, the gap in r²SCAN of a compound with moments on an open d shell can be several times too narrow."], "on_the_method": {"known_error": "None applies, since it gives no value."}}, "run_times": {"this_property": ["The learned potential PET-OMat, first guess at the structure, which DFT may not use (20 atoms): 11 s on 4 vCPUs (Intel Xeon).", "The learned potential PET-OMat, screening and relaxations of candidate slabs, 4 runs: from 2.4 min (at most 96 atoms, 1 face) to 7.8 min (at most 200 atoms, 2 faces) on 16 vCPUs (AMD EPYC), summing to 18 min.", "r²SCAN single point, 11 runs (spin-polarised): from 6 s (20 atoms, 5×5×5 k-mesh) to 6.3 min (100 atoms, 15 k-points, cell with vacuum) on 16 vCPUs (AMD EPYC), summing to 20 min.", "r²SCAN single point, 5 runs (spin-polarised): from 24 s (20 atoms, 120 k-points) to 4.8 min (60 atoms, 15 k-points, cell with vacuum) on 4 vCPUs, summing to 12 min.", "r²SCAN single point (100 atoms, 60 k-points, spin-polarised, cell with vacuum): 11 min on 32 vCPUs (AMD EPYC).", "r²SCAN single point (20 atoms, 840 k-points, spin-polarised): 5 s on one H100 GPU.", "r²SCAN relaxation in a fixed cell, 2 runs (40 atoms, spin-polarised, cell with vacuum): 2.4 min (16 k-points, 6 steps) and 15 min (12 k-points, 7 steps) on 4 vCPUs.", "r²SCAN relaxation in a fixed cell, 4 runs (spin-polarised, cell with vacuum): from 47 s (40 atoms, 49 k-points, 3 steps) to 4.2 min (100 atoms, 12 k-points, 5 steps) on 16 vCPUs (AMD EPYC), summing to 8.4 min.", "r²SCAN relaxation in a fixed cell (60 atoms, 12 k-points, spin-polarised, cell with vacuum, 6 steps): 7 s on one H100 GPU.", "r²SCAN single point with band energies, 3 runs (spin-polarised, cell with vacuum): from 3.0 min (60 atoms, 20 k-points, bands at 22 k-points) to 6.5 min (100 atoms, 15 k-points, bands at 18 k-points) on 16 vCPUs (AMD EPYC), summing to 14 min.", "r²SCAN single point with band energies, 2 runs (20 atoms, bands at 1 k-point, spin-polarised): 18 s (32 k-points) and 23 s (64 k-points) on 4 vCPUs (AMD EPYC).", "HSE06 single point with band energies (20 atoms, 32 k-points, bands at 2 k-points, spin-polarised): 47 s on 16 vCPUs (Intel Xeon Platinum 8375C).", "HSE06 single point, 2 runs (40 atoms, spin-polarised, cell with vacuum): 38 min (6 k-points) and 1.7 h (16 k-points) on 16 vCPUs (AMD EPYC).", "HSE06 single point, unfinished (60 atoms, 6 k-points, spin-polarised, cell with vacuum): 5.0 h on 16 vCPUs (AMD EPYC).", "Together these used 142 vCPU-hours and 13 s of an H100.", "These runs were for 4 cuts of its faces together."]}}